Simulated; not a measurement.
{"formula": "TiFeRuGe", "space_group": "F-43m", "property": "vacancy", "of": {"defect": "Ru vacancy", "charge": 0}, "method": {"name": "r²SCAN supercell, relaxed in a fixed cell", "program": "dft", "known_error": "In 25 pure metals the vacancy's energy was 0.3 eV from the measured one on average and up to 1.1 eV off, and five vacancies other than O's in compounds with a gap were 0.2 to 1.1 eV too low; no alloy or metallic compound was checked, and of magnetic compounds only two oxides, whose O vacancies were 0.3 and 0.9 eV too high."}, "notes": ["It is in a supercell of 64 atoms that repeats every 10.2 Å.", "In the compound the chemical potential of Ru is at most its element's, and wherever it is lower, the vacancy costs less by as much.", "This functional tends to spread holes that may really be localised, with a distortion and a deep level, and no starting structure was made to localise a single one.", "Only the neutral defect was calculated, though in a crystal with a gap a charged one may cost less.", "The remaining notes are on the crystal's structure and ground state.", "r²SCAN puts the magnetic metals Cr, Fe and Co too low in energy beside many of their compounds, so one that has been made can seem unstable, most of all where that element is among its competing phases.", "In an intermetallic compound, boride, carbide or silicide of a transition metal, the gap in r²SCAN can be too wide as well as too narrow."], "caution": "Some of these results are doubtful; see the notes after them.", "values": {"formation_energy_with_its_atom_put_in_its_element_eV": 0.76, "the_same_with_no_atom_moved_eV": 1.68, "element_as": "hcp Ru (space group P6_3/mmc)", "change_of_net_moment_muB": 0.0}, "structure": {"cell": {"a": 5.907}, "sites": [["Ti", "4a", 0, 0, 0], ["Fe", "4c", 0.25, 0.25, 0.25], ["Ru", "4d", 0.75, 0.75, 0.75], ["Ge", "4b", 0.5, 0.5, 0.5]], "relaxed_in": "r²SCAN", "starting_structure": "a calculated one from the Open Quantum Materials Database"}, "ground_state": {"method": "r²SCAN", "program": "dft", "energy_above_hull_meV_per_atom": 84, "magnetic_order": "none"}, "notes_on_the_results": {"notes": ["Relaxing moves the nearest atoms: 4 Ti by 0.17 Å inwards; 4 Ge by 0.09 Å inwards; 6 Fe by 0.02 Å outwards.", "The crystal's gap in r²SCAN is 0.40 eV, and the vacancy leaves 2.0 holes in the valence band or near it. Electrons or holes crowd the band of so small a cell, and an estimate of that, 0.81 eV, has been taken off the energy. Even so, the vacancy's energy can lie 0.5 eV from a lone one's.", "A learned potential (PET-OMat) gave DFT its first guess, and found no other low minimum by pushing the atoms around this vacancy."]}, "run_times": {"this_property": ["The learned potential PET-OMat, relaxations of a supercell with a vacancy (63 atoms, 1 defect position): 23 s on 16 vCPUs (Intel Xeon).", "r²SCAN relaxation in a fixed cell, 2 runs (3×3×3 k-mesh, 4 steps): 24 s (63 atoms) and 24 s (64 atoms) on 16 vCPUs (Intel Xeon).", "r²SCAN single point, 3 runs (63 atoms): from 19 s (4×4×4 k-mesh) to 50 s (3×3×3 k-mesh, spin-polarised) on 16 vCPUs, summing to 1.9 min.", "r²SCAN single point, 2 runs: 7 s (4 atoms, 432 k-points) and 79 s (63 atoms, 3×3×3 k-mesh) on 4 vCPUs (Intel Xeon).", "Together these used 55 vCPU-minutes.", "Its runs, timed or not, include those on the perfect crystal, but not any shared ones behind its element's energy."]}}